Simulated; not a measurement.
{"formula": "CrNi2", "space_group": "C2/m", "property": "magnetocrystalline anisotropy and orbital moments", "method": {"name": "r²SCAN with spin–orbit coupling, in the projected form, by second variation, summed by tetrahedra, without the spins' canting", "program": "dft", "known_error": "On 20 ferromagnetic metals in our tests, given their measured structures and orders, it had the measured easy direction for 16 and the anisotropy constant within a factor of two for 10, but another order can reverse its sign. r²SCAN has no unique form for spins that can tilt. On 60 random magnets with small cells, in the DFT code but with smearing, older PAW data and coarser k-meshes, the spin–orbit part in its multicollinear form, which we trust less, differed from the projected form's by a median of 21%, and had the other sign for 6."}, "notes": ["The anisotropy is for 0 K, and includes the dipolar energy. We haven't tested the orbital moments against measurements.", "An element's sites are numbered as they come in the structure.", "The remaining notes are on the crystal's structure and ground state.", "r²SCAN puts the magnetic metals Cr, Fe and Co too low in energy beside many of their compounds, so one that has been made can seem unstable, most of all where that element is among its competing phases.", "r²SCAN can give a metal moments that are too large, or that the real one lacks, and can choose the wrong order.", "r²SCAN's large moments on Cr made several metals' volumes over 5% too large in our tests."], "caution": "The crystal's structure or ground state is in some doubt; see the notes after the results.", "structure": {"cell": {"a": 9.286, "b": 2.508, "c": 5.992, "beta": 105.27}, "sites": [["Cr", "4i", 0.0251, 0, 0.3002], ["Ni", "4i", 0.3032, 0, 0.3613], ["Ni", "4i", 0.3579, 0, 0.9706]], "relaxed_in": "r²SCAN", "starting_structure": "a calculated one from the Alexandria database"}, "values": {"anisotropy_constant_MJ_per_m3": 0.27, "anisotropy_energy_meV_per_magnetic_atom": 0.057, "easy_axis": "[−0.54 1 −0.55]", "hard_axis": "[0.08 1 0.26]", "direction_is_clear_of_the_k_point_error": true, "spin_magnetisation_T": 0.14, "orbital_moments_μB": {"spins along [−0.54 1 −0.55]": {"Cr": 0.002, "Ni1": 0.011, "Ni2": 0.023}, "spins along [0.47 1 −1]": {"Cr": 0.004, "Ni1": 0.009, "Ni2": 0.022}}}, "ground_state": {"method": "r²SCAN", "program": "dft", "energy_above_hull_meV_per_atom": 60, "magnetic_order": "ferrimagnetic", "kind_of_order_is_decided_in_this_method": false}, "notes_on_the_results": {"notes": ["In the calculated order, spins are opposed in all of the Cr–Cr pairs at 2.51 Å and in all at 2.56 Å. The real crystal's pattern can be another.", "Spin–orbit coupling is added to the collinear state by second variation. In r²SCAN the spin moments within atomic spheres are Cr ±2.51; Ni1 0.24 and 0.04; Ni2 0.32 μB. The magnetic atoms are taken to be those of Cr.", "The easiest direction is [−0.54 1 −0.55]. Spins along [0.47 1 −1] cost 0.057 meV per magnetic atom more, and along [0.08 1 0.26], the hardest, 0.116. The barrier between the first two is K = 0.272 MJ/m³, to within about 0.035 from the k-points and how they are summed. The order has less symmetry than the crystal, and these directions are for one of its domains.", "In meV per magnetic atom, the energy along [0.47 1 −1] less that along [−0.54 1 −0.55] is made of +0.0333 from spin–orbit coupling in second variation with smearing, +0.0145 from removing the smearing and +0.0093 from the dipolar fields between the atoms (without a sample's shape). Half the change in each element's spin–orbit energy is Cr +0.0025, Ni +0.0275. That splits what two elements cause together equally between them, and would add up to the first part if second order were exact.", "Orbital moments are means over a site's atoms, projected on orthogonalised (Löwdin) atomic orbitals, in second variation, and positive where parallel to the atom's spin.", "The anisotropy field 2|K|/M would be 4.7 T and the hardness 4.05, but no field, magnetic hardness or energy product is given as a value where μ₀M is under 0.2 T.", "The dipolar part is summed over the spin density of the run without spin–orbit coupling. It leaves out each atom's field on itself, taking an atom to be all the points that lie nearest to it. With touching spheres as the atoms, it would be +0.010 meV per magnetic atom, in place of +0.009.", "In its projected form, r²SCAN sees the spin density only along the direction that is being tested, so a tilt of the spins away from that direction has no exchange field. Symmetry lets the spins cant when they lie along some of these directions. The projected form leaves out the energy of that canting, which can exceed the whole anisotropy, and reverse its sign.", "The finest k-mesh has 2,560 points. The directions' energies are summed on it by tetrahedra, which have no smearing but converge more slowly with the k-mesh. The density, the spin and orbital moments and the elements' shares have a Gaussian smearing of 0.1 eV. The PAW data and the cutoff, of 528 eV, are the defaults of the DFT code.", "The remaining notes are on the crystal's structure and ground state.", "Another structure of this formula, one from the Materials Project in space group Immm, lies 48 meV per atom below the crystal.", "The magnetic order is undecided, since the lowest states are too close to rank with confidence.", "In its magnetic order, a distortion shifts atoms by up to 0.02 Å, which is averaged out in the structure that is given."]}, "run_times": {"this_property": ["r²SCAN single point (12 atoms, 320 k-points, spin-polarised): 24 s on 16 vCPUs (Intel Xeon).", "NumPy and SciPy, dipolar sum over the spin density: 2 s on 16 vCPUs (Intel Xeon).", "r²SCAN single point with force-theorem magnetic anisotropy, continued from the converged state (12 atoms, 320 k-points, 2,560-point k-mesh for the non-self-consistent bands, spin-polarised): 5.8 min on 16 vCPUs (Intel Xeon).", "Together these used 1.7 vCPU-hours."]}}